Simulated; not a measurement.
{"formula": "Ba2OI2", "space_group": "Ibam", "property": "band gap", "method": {"name": "HSE06, without phonons or spin–orbit coupling, but for the values that name the coupling", "program": "dft"}, "notes": ["The change that spin–orbit coupling makes to the gap is from HSE06 made self-consistent with it.", "Coordinates of k are in the reciprocal axes of the conventional cell."], "structure": {"cell": {"a": 7.445, "b": 14.012, "c": 6.794}, "sites": [["Ba", "8j", 0.174, 0.094, 0], ["O", "4a", 0, 0, 0.25], ["I", "8j", 0.1607, 0.3499, 0]], "relaxed_in": "r²SCAN+rVV10", "starting_structure": "a calculated one from the Materials Project"}, "values": {"band_gap_eV": 4.02, "gap_type": "indirect", "valence_top_at": "Γ", "conduction_bottom_at": "zone-boundary point k = (0, 1, 0)", "least_direct_gap_eV": 4.27, "least_direct_gap_at": "zone-boundary point k = (0, 1, 0)", "band_gap_with_spin_orbit_eV": 3.82, "least_direct_gap_with_spin_orbit_eV": 4.1}, "ground_state": {"method": "r²SCAN+rVV10", "program": "dft", "energy_above_hull_meV_per_atom": 0, "band_gap_eV": 3.2, "band_gap_with_spin_orbit_eV": 3.08, "magnetic_order": "none"}, "notes_on_the_results": {"on_the_method": {"known_error": "In our tests on crystals other than halides to which it gave 4 to 6 eV, HSE06 missed 14 measured band gaps by 0.4 eV on average, nearly always too narrow, and 28 edges of absorption by as much, either way."}}, "run_times": {"this_property": ["HSE06 single point with band energies (10 atoms, 16 k-points, bands at 4 k-points): 21 s on 16 vCPUs (AMD EPYC).", "HSE06 single point (10 atoms, 16 k-points): 13 s on 16 vCPUs (AMD EPYC).", "HSE06+SOC single point (10 atoms, 16 k-points): 52 s on 16 vCPUs (AMD EPYC).", "Together these used 23 vCPU-minutes."]}}